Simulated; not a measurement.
{"formula": "Lu5Tl3", "space_group": "P6_3/mcm", "property": "electric field gradients and quadrupole couplings", "method": {"name": "r²SCAN", "program": "dft", "known_error": "In our tests on 74 crystals, 83 quadrupole couplings of various elements lay typically 10% from the measured ones, and within 25% four times in five, though small ones can be far off."}, "notes": ["The gradients are for atoms at rest. Vzz is the tensor's principal value of largest size. A coupling is the size of eQVzz/h, for the isotope's tabulated quadrupole moment Q (Stone, IAEA, INDC(NDS)-0833, 2021). A site's number counts its element's sites in the structure's order.", "Spin–orbit coupling is left out, which can move the gradients at and beside Lu and Tl. In our tests it moved some heavy elements' by next to nothing, and Bi's in Bi₂Se₃ by over half.", "We haven't compared a gradient at Tl with measurement, so the known error doesn't cover it."], "caution": "Some of these results are doubtful; see the notes after them.", "structure": {"cell": {"a": 8.776, "c": 6.439}, "sites": [["Lu", "4d", "1/3", "2/3", 0], ["Lu", "6g", 0.2359, 0, 0.25], ["Tl", "6g", 0.599, 0, 0.25]], "relaxed_in": "r²SCAN", "starting_structure": "a calculated one from the Materials Project"}, "values": {"sites": {"Lu1": {"Vzz_1e21_V_per_m2": -6.91, "asymmetry": 0.0, "Vzz_axis": "along c (towards a neighbouring Lu)", "isotope": "175Lu", "quadrupole_coupling_size_MHz": 583, "highest_NQR_line_MHz": 125}, "Lu2": {"Vzz_1e21_V_per_m2": -11.8, "asymmetry": 0.33, "Vzz_axis": "at right angles to c (towards a neighbouring Tl)", "isotope": "175Lu", "quadrupole_coupling_size_MHz": 995, "highest_NQR_line_MHz": 211}, "Tl": {"Vzz_1e21_V_per_m2": 38.7, "asymmetry": 0.24}}}, "ground_state": {"method": "r²SCAN", "program": "dft", "energy_above_hull_meV_per_atom": 0, "magnetic_order": "none"}, "notes_on_the_results": {"notes": ["At Tl, a coarser mesh of k-points may change the gradient by up to a quarter, or by 0.04 × 10²¹ V/m² where it is small.", "The remaining notes are on the crystal's structure and ground state.", "Learned potentials relaxed some other structures of this formula and put them higher, and DFT didn't calculate them, so one may still be lower."]}, "run_times": {"this_property": ["r²SCAN single point with electric field gradients (16 atoms, 640 k-points): 29 s on 16 vCPUs (AMD EPYC).", "r²SCAN single point with electric field gradients (16 atoms, 288 k-points): 66 s on 4 vCPUs (AMD EPYC).", "Together these used 12 vCPU-minutes."]}}